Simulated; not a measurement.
{"formula": "BiZn2VO6", "space_group": "P-1", "property": "Seebeck coefficient against doping and temperature", "of": {"carriers": "holes"}, "method": {"name": "Boltzmann equation at a constant relaxation time, on r²SCAN's bands with spin–orbit coupling", "program": "The DFT code and BoltzTraP2 26.3.1"}, "notes": ["BoltzTraP2 interpolated the bands from 253 k-points that symmetry leaves distinct, and misses further points near the edges by about 1 meV.", "Each mass is that of one parabolic band with as many holes and the same conductivity or Seebeck coefficient.", "The values without an axis are for grains of all orientations side by side. In so low a symmetry the axes are the conductivity's principal ones, which are found anew at each doping and temperature.", "While one sign of carrier conducts, the coefficient depends on how the relaxation time changes with energy, and not on its length. The second set of values has scattering in proportion to the density of states, which in doped crystals missed measurements by more, nearly always falling short, and sometimes had the wrong sign.", "Doping only moves the Fermi level in the static crystal's bands, which is crude at 10²¹ per cm³. Phonon drag and polarons are left out, and whether the crystal can be so doped or so heated isn't calculated."], "caution": "Some of these results are doubtful; see the notes after them.", "values": {"net_doping_per_cm3": [1e+18, 1e+19, 1e+20, 1e+21], "seebeck_coefficient_microvolt_per_K": {"300 K": [708, 510, 315, 148], "600 K": [794, 596, 398, 204], "900 K": [824, 626, 428, 229]}, "seebeck_coefficient_with_scattering_by_density_of_states_microvolt_per_K": {"300 K": [635, 437, 244, 86], "600 K": [742, 544, 347, 164], "900 K": [792, 594, 396, 203]}, "seebeck_coefficient_by_axis_microvolt_per_K": {"best conducting": {"300 K": [696, 498, 304, 154], "600 K": [803, 605, 407, 216], "900 K": [833, 635, 436, 238]}, "second": {"300 K": [720, 522, 326, 152], "600 K": [805, 607, 409, 213], "900 K": [830, 632, 433, 232]}, "third": {"300 K": [717, 519, 323, 131], "600 K": [758, 560, 361, 159], "900 K": [791, 592, 394, 196]}}, "conductivity_over_relaxation_time_1e18_per_ohm_m_s": {"300 K": [0.0065, 0.065, 0.64, 5.6], "600 K": [0.005, 0.05, 0.49, 4.6], "900 K": [0.004, 0.039, 0.39, 3.7]}, "conductivity_over_relaxation_time_by_axis_1e18_per_ohm_m_s": {"best conducting": {"300 K": [0.0091, 0.091, 0.88, 7.3], "600 K": [0.0069, 0.069, 0.69, 6.5], "900 K": [0.0058, 0.058, 0.57, 5.5]}, "second": {"300 K": [0.0058, 0.058, 0.58, 5.4], "600 K": [0.0048, 0.048, 0.48, 4.6], "900 K": [0.004, 0.04, 0.39, 3.8]}, "third": {"300 K": [0.0047, 0.047, 0.46, 4.0], "600 K": [0.0032, 0.032, 0.31, 2.6], "900 K": [0.0021, 0.021, 0.21, 1.8]}}, "fermi_level_below_the_valence_band_top_eV": {"300 K": [-0.15, -0.09, -0.03, 0.05], "600 K": [-0.36, -0.24, -0.12, 0.01], "900 K": [-0.59, -0.42, -0.24, -0.05]}, "conductivity_mass_in_electron_masses": {"300 K": [4.3, 4.3, 4.4, 5.1], "600 K": [5.7, 5.7, 5.7, 6.1], "900 K": [7.1, 7.1, 7.2, 7.6]}, "seebeck_mass_in_electron_masses": {"300 K": [5.3, 5.3, 5.3, 6.0], "600 K": [5.1, 5.1, 5.1, 5.0], "900 K": [4.3, 4.3, 4.3, 4.1]}, "highest_power_factor_over_relaxation_time_1e10_W_per_m_K2_s": {"300 K": 12, "600 K": 19, "900 K": 19}, "doping_at_that_power_factor_per_cm3": {"300 K": 1e+21, "600 K": 1e+21, "900 K": 1e+21}, "seebeck_coefficient_at_that_power_factor_microvolt_per_K": {"300 K": 148, "600 K": 204, "900 K": 229}, "gap_of_these_bands_eV": 2.99}, "structure": {"cell": {"a": 5.725, "b": 6.863, "c": 6.897, "alpha": 80.32, "beta": 79.11, "gamma": 80.56}, "sites": [["Bi", "2i", 0.2157, 0.2963, 0.2147], ["Zn", "2i", 0.2762, 0.9082, 0.5885], ["Zn", "2i", 0.2792, 0.3876, 0.6719], ["V", "2i", 0.2284, 0.8052, 0.1148], ["O", "2i", 0.009, 0.3131, 0.8941], ["O", "2i", 0.135, 0.6605, 0.6209], ["O", "2i", 0.1393, 0.9848, 0.279], ["O", "2i", 0.3373, 0.9058, 0.8823], ["O", "2i", 0.3581, 0.1904, 0.494], ["O", "2i", 0.4448, 0.6222, 0.1944]], "relaxed_in": "r²SCAN", "starting_structure": "a calculated one from the Materials Project"}, "ground_state": {"method": "r²SCAN", "program": "dft", "energy_above_hull_meV_per_atom": 3, "magnetic_order": "none"}, "notes_on_the_results": {"notes": ["The bands have a gap of 2.99 eV, against a gap of 3.02 eV without spin–orbit coupling.", "Within 0.3 eV of their top, the valence bands have maxima at the zone-boundary point k = (0, 0.5, 0.5) (one valley) and at a point near k = (−0.18, 0.4, 0.52) (2 valleys, 0.07 eV lower). Here k is in the reciprocal axes of the conventional cell. Valleys with a barrier of under 15 meV between them count as one.", "The highest power factor is sought among the dopings of 10¹⁷ to 10²¹ per cm³ that give the coefficient the carriers' own sign, and leave the Fermi level within 0.5 eV of the gap. At 300, 600 and 900 K it is still rising at one of those limits.", "The remaining notes are on the crystal's structure and ground state.", "Without spin–orbit coupling, a wide gap in r²SCAN of an oxide of Bi is typically within about 10% of the measured edge of absorption."], "on_the_method": {"known_error": "In our only tests with gaps over 1 eV in r²SCAN, on three oxides and TiCoSb, whose gaps reach 2.2 eV, it fell short of all 14 measured coefficients, typically by a third."}}, "run_times": {"this_property": ["r²SCAN+SOC single point with band energies, 2 runs (20 atoms, 36 k-points): 51 s (bands at 85 k-points) and 1.7 min (bands at 204 k-points) on 16 vCPUs (AMD EPYC).", "BoltzTraP2, band interpolation and Boltzmann transport (20 atoms, 16 bands, 253 irreducible k-points): 5 s on 4 vCPUs (Intel Xeon).", "BoltzTraP2, band interpolation and search for valleys (20 atoms, 16 bands, 253 irreducible k-points): 2 s on 4 vCPUs (Intel Xeon).", "Together these used 41 vCPU-minutes."]}}